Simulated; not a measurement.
{"formula": "KMnHP3O10", "space_group": "C2/c", "property": "band gap and magnetic moments under pressure", "method": {"name": "r²SCAN+U (U = 1.7 eV on Mn), from cells of slightly less and more volume with the shape and atoms relaxed, at 0 K", "program": "dft", "known_error": "In our tests of r²SCAN on nine mostly stiff crystals without moments, the gap's dE/d ln V was on average 1.0 eV from the measured one and its dE/dP 7 meV per GPa, though a soft crystal's error per GPa can be many times that, and those tests say nothing of a magnet's slopes."}, "notes": ["The remaining notes are on the crystal's structure and ground state.", "In our tests on oxides, the gap in r²SCAN with a U missed measured ones by 0.5 eV on average, and was about as often too wide as too narrow.", "r²SCAN+U can choose the wrong magnetic order, or give one to a crystal that really has none."], "caution": "Some of these results are doubtful; see the notes after them.", "values": {"gap_slope_with_pressure_meV_per_GPa": null, "gap_slope_with_log_volume_eV": null, "least_direct_gap_slope_with_log_volume_eV": null, "log_moment_slope_with_log_volume": null, "hydrostatic_bulk_modulus_GPa": null}, "structure": {"cell": {"a": 12.197, "b": 8.177, "c": 9.253, "beta": 109.55}, "sites": [["K", "4e", 0, 0.0503, 0.25], ["Mn", "4c", 0.25, 0.25, 0], ["H", "4d", 0.25, 0.25, 0.5], ["P", "4e", 0, 0.6289, 0.25], ["P", "8f", 0.2078, 0.431, 0.294], ["O", "8f", 0.0654, 0.278, 0.8911], ["O", "8f", 0.0842, 0.4908, 0.6999], ["O", "8f", 0.18, 0.2859, 0.3788], ["O", "8f", 0.2161, 0.0599, 0.1], ["O", "8f", 0.2367, 0.1127, 0.8242]], "relaxed_in": "r²SCAN+U (U = 1.7 eV on Mn)", "starting_structure": "a calculated one from the Materials Project"}, "ground_state": {"method": "r²SCAN+U", "program": "dft", "energy_above_hull_meV_per_atom": 0, "band_gap_eV": 1.0, "magnetic_order": "antiferromagnetic"}, "notes_on_the_results": {"notes": ["Under pressure the cell's shape doesn't follow smoothly, so the numbers that follow may be far off, and don't count as results. With 2% less and more volume (steps of 0.02 in ln V), and the shape and atoms relaxed, in the same magnetic order, the pressure changes by +1.13 and −1.05 GPa, which is a bulk modulus of 54.4 GPa. Each 1% of volume changes a by 0.55%, b by 0.24% and c by 0.31%, and the angles too. The r²SCAN+U gap changes by +8 meV when squeezed and by +19 meV when stretched. Those make no single slope. The squeezed side alone gives a dE/d ln V of −0.39 eV and the stretched side 0.94, and neither counts as a result. The least direct gap changes by +8 meV when squeezed and by +19 meV when stretched. Those make no single slope. The squeezed side alone gives a dE/d ln V of −0.38 eV and the stretched side 0.97, and neither counts as a result. The integral of the spin density's size, which is 0.26 μB per atom, changes by −0.15% when squeezed and by +0.11% when stretched, so d ln m/d ln V is 0.06.", "Its elastic constants didn't settle whether the structure is mechanically stable, and these results are for it with its symmetry kept."]}, "run_times": {"this_property": ["r²SCAN+U relaxation in a fixed cell, 9 runs (64 atoms, 48 k-points, spin-polarised): from 67 s (2 steps) to 3.4 min (9 steps) on 16 vCPUs (AMD EPYC), summing to 23 min.", "r²SCAN+U single point with band energies, 3 runs (64 atoms, 48 k-points, bands at 23 k-points, spin-polarised): 67 to 96 s each on 16 vCPUs (AMD EPYC), summing to 3.9 min.", "Together these used 7.3 vCPU-hours."]}}